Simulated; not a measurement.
{"property": "core-level binding energies and their shifts (XPS)", "surface": "α-cristobalite SiO₂(101) with 4.9 single silanols per nm²", "species": "What this step leaves on the surface.", "step": "Oxidant's insertion, on α-cristobalite SiO₂(101) with 4.9 single silanols per nm²: first Y(MeCp)₃ binds at O–H and loses MeCp as MeCpH; and in this step O₃ adds across a C–C bond of the grafted group's MeCp", "equation": "O–Y(MeCp)₂* + O₃ → O–Y(MeCp)(MeCpO₃)*", "notation": "A star marks what is bound to the surface. The atoms before a grafted atom count the surface's hydrogens that its ligands have taken, and it may be bonded to more. MeCp is methylcyclopentadienyl.", "molecules": ["Y(MeCp)₃, tris(methylcyclopentadienyl)yttrium", "O₃, ozone"], "structure_from": "r²SCAN+rVV10 in our DFT code relaxed it, after a search with a learned potential. In that functional the step's energy is -1.27 eV, where a negative one is downhill. That doesn't show that the step occurs, and the product may have lower forms.", "series": ["Core levels after a step on α-cristobalite SiO₂(101) with 4.9 single silanols per nm²: first YL₃ binds at O–H and loses L as HL; and in this step O₃ adds across a C–C bond of the grafted group's L, changing the ligand L"], "slab": "The slab was cut from the bulk crystal, with two sheets of tetrahedra. Its lowest layers are held at the bulk's places, and their cut bonds are capped with H. Its top was annealed with the learned potential PET-MAD-S 1.6, and r²SCAN+rVV10 then chose among several forms. Here its cell has 67 O, 32 Si, 29 H, Y and 12 C in all, on 1.63 nm², which makes 0.61 of the added species per nm².", "definition": "A binding energy is the energy that takes one electron out of that atom's core shell, with the other electrons relaxed and the nuclei held, as in the main line of an X-ray photoelectron spectrum (XPS). It counts from the clean face's vacuum level, with the substrate's own lines held where they are on the clean face, as spectra are aligned in practice. A measured spectrum counts from the sample's Fermi level, and so lies several eV lower, so it's the distances between the lines here, the substrate's included, that compare with one. A shift is this line less the other, so that a positive one is a higher binding energy. Its initial-state part is the change in the depth of the shell's Kohn–Sham level without a hole, and its final-state part is the rest, which is negative where the hole is better screened. Satellites, multiplets and vibrations are left out.", "method": "Plane-wave PAW DFT in VASP 6.6.1, in r²SCAN, HSE06 and PBEsol, all on that one structure, with a cutoff of 450 eV, real-space projectors, Gaussian smearing of 0.05 eV, the Γ point, and the Coulomb kernel cut off across the vacuum. The PAW files are O, Si_GW, H, Y_sv and C. Each energy is the difference of two self-consistent total energies, with and without the hole (ΔSCF). The hole is spherical and has no spin, and the rest of the core is frozen. The runs have no spin. The electron leaves the slab. Our own classical correction turns the thin slab, with a hole in every cell, into a thick solid with one hole. It treats the hole as a charge in a layered dielectric (after Komsa and Pasquarello, Phys. Rev. Lett. 110, 095505, 2013), whose permittivity is the slab's own answer to a field in r²SCAN. With a hole the bands' fillings are held, with few or no empty bands, so VASP's warnings of too few bands and of their order are expected. The energy is minimised until a step gains under 3 meV, or for at most 16 steps (twice, if those still gain over 30), in PBEsol from the ground state's orbitals, and then in each other functional from the last one's. That aims at the state which grows out of the ground state, though where the hole pulls an empty level down, electrons can drift into it. Charges are Bader's, from critic2, and count the hole's own. They're only a rough guide to a shift, since a hole makes its atom's basin swell, and the border between two atoms of one element moves easily. So a species' gain of Bader electrons overstates what the hole draws from the slab, most of all where its atom is bonded to the surface. A bond here is a distance within about 0.4 Å of the sum of two covalent radii.", "scale": "The calculation gives only differences, so each functional is made to match one measured line of each element, which no shift depends on: Y 3d5/2 at 155.8 eV from the Fermi level in yttrium (as given by the X-Ray Data Booklet), with HSE06 made to match r²SCAN on YCp3 gas instead; O 1s at 539.9 eV in H2O gas (as given by Ozaki et al., 2016); C 1s at 290.84 eV in CH4 gas (as given by Wang and Chong, 2025); Si 2p3/2 at 107.1 eV in SiH4 gas (our estimate from the 107.3 eV that Ozaki et al., 2016 give for Si 2p, which we take for the doublet's centre). ", "known_errors": "Our lab check was on OH, water and small molecules on oxides, half of them on TiO₂. r²SCAN missed 14 measured shifts between two lines of one element in one sample by 0.30 eV on average, or 11% of their mean size (HSE06 by 0.31 eV and PBEsol by 0.29 eV), and by 1.1 at most, and had the right sign in 14 of the 14 of 0.2 eV or more. It missed 4 distances between lines of unlike elements by 0.34 eV on average, or 0.16% (HSE06 by 0.26 eV and PBEsol by 0.53 eV), and by 0.5 at most. That met our own marks. It had no case like this one, with such a species on this sort of substrate, so these values' errors may be larger. A transition metal's own line in a compound is less sure: r²SCAN missed 6 measured shifts of Ti, Cr, Fe and Co between gases by 0.45 eV on average, or 18% (HSE06 by 0.30 eV). The scale of Y is set in a metallic crystal, and carries over to other materials less well. On such scales r²SCAN's binding energies of gases were off from measurements by -0.1 to +0.1 eV for Sn, -1.2 to -0.3 eV for Ti, -1.1 to -0.3 eV for Cr, +0.3 to +0.4 eV for Fe and +0.2 to +0.9 eV for Co (at most 0.3%), and no other element was tested. A distance between such a line and another element's has that error too, and shifts between like compounds should be surer. On the molecules by which we chose the PAW files, r²SCAN's shifts differed on average from those of all-electron PySCF, whose whole core relaxes, by 0.01 eV for Y (1%; 3 molecules; 0.03 eV in the final-state part alone), 0.03 eV for O (2%; 8 molecules; 0.05 eV in the final-state part alone), 0.05 eV for C (1%; 10 molecules; 0.03 eV in the final-state part alone) and 0.18 eV for Si (7%; 6 molecules; 0.11 eV in the final-state part alone). In tests on a few insulators and semiconductors, a line moved by 0.03 eV on average and 0.16 at most with the holes twice as far apart, at the same coverage (21 holes, in PBEsol); by 0.03 eV on average and 0.10 at most with a thicker slab (9 holes, in PBEsol); by 0.01 eV on average and 0.08 at most with a finer k-mesh (15 holes, in PBEsol); by 0.03 eV on average and 0.13 at most with a cutoff of 600 eV and exact projectors (9 holes, in r²SCAN). Between our thin slabs of one compound, the distance of the substrate's own lines from each other varies by up to about 0.4 eV (0.7 in SrTiO₃). No shift of a surface species from a free molecule was checked against measurements, and such a one also has the error of the face's vacuum level. The lines are for this coverage, and include the field of the species in the other cells. In three PBEsol tests outside metals, a quarter of the coverage moved a line by 0.14 to 0.37 eV, or 14 to 27% of the species' change to the vacuum level. A line also depends on its structure: bonds 0.02 Å shorter moved one molecule's Hf 4f by 0.22 eV.", "substrate": {"about": "Its own lines are of a hole on one atom near the clean slab's middle, which is only 4 Å under its outermost atoms, moved by their initial-state shifts to the mean of that element's atoms there.", "binding_energy_eV": {"Si 2p3/2": {"r²SCAN": 108.64, "HSE06": 108.69, "PBEsol": 108.4}, "O 1s": {"r²SCAN": 537.97, "HSE06": 537.95, "PBEsol": 537.94}}, "electronic_permittivity_in_the_slab's_middle_in_r²SCAN": 2.2, "change_of_the_vacuum_level_from_the_clean_face's_in_r²SCAN_eV": -0.19}, "lines": [{"line": "Y 3d5/2", "atom": "Y1", "which_is": "Y in C12H14O3Y, bonded to 9 C, and to 2 O of the surface", "atoms_like_it_with_itself": 1, "bond_lengths_ang": {"C": "2.58 to 3.03", "surface O": [2.15, 2.48]}, "height_over_the_clean_face's_outermost_heavy_atom_ang": 1.5, "binding_energy_eV": {"r²SCAN": 162.3, "HSE06": 162.38, "PBEsol": 162.14}, "shifts": [{"from": "free Y(MeCp)3's Y bonded to 15 C", "eV": {"r²SCAN": -0.05, "HSE06": 0.02, "PBEsol": -0.08}, "initial-state_part_in_r²SCAN_eV": 0.23, "final-state_part_in_r²SCAN_eV": -0.28}], "in_r²SCAN": {"bader_charge_without_and_with_the_hole_e": [2.04, 2.15], "species'_gain_of_bader_electrons_with_the_hole": 0.18, "correction_for_the_hole's_images_already_included_eV": 2.27}}, {"line": "O 1s", "atom": "O2", "which_is": "O in C12H14O3Y, bonded to O and C", "atoms_like_it_with_itself": 2, "bond_lengths_ang": {"O": [1.43], "C": [1.45]}, "height_over_the_clean_face's_outermost_heavy_atom_ang": 1.2, "doubt": "Its energy was slow to settle, probably as electrons drifted into a level that the hole pulls down. So every functional's value may include some or all of that transfer, and a measured line may be split, or lie higher. ", "binding_energy_eV": {"r²SCAN": 538.7, "HSE06": 538.84, "PBEsol": 538.73}, "shifts": [{"from": "the substrate's own line", "eV": {"r²SCAN": 0.73, "HSE06": 0.89, "PBEsol": 0.79}, "initial-state_part_in_r²SCAN_eV": 1.43, "final-state_part_in_r²SCAN_eV": -0.7}, {"from": "free O3's O bonded to O", "eV": {"r²SCAN": -3.05, "HSE06": -2.91, "PBEsol": -3.04}, "initial-state_part_in_r²SCAN_eV": -1.16, "final-state_part_in_r²SCAN_eV": -1.89}], "in_r²SCAN": {"bader_charge_without_and_with_the_hole_e": [-0.51, -0.28], "species'_gain_of_bader_electrons_with_the_hole": 0.07, "range_of_the_like_atoms'_initial-state_shifts_from_this_one_eV": [0.0, 0.11], "correction_for_the_hole's_images_already_included_eV": 2.25}}, {"line": "C 1s", "atom": "C3", "which_is": "C in C12H14O3Y, bonded to H, O, 2 C and Y", "atoms_like_it_with_itself": 1, "bond_lengths_ang": {"H": [1.09], "O": [1.45], "C": [1.51, 1.57], "Y": [3.03]}, "height_over_the_clean_face's_outermost_heavy_atom_ang": 1.2, "binding_energy_eV": {"r²SCAN": 291.59, "HSE06": 291.73, "PBEsol": 291.59}, "shifts": [{"from": "free Y(MeCp)3's C bonded to H, 2 C and Y (the mean of 6 such atoms, at 289.45 eV in r²SCAN, which lie from 289.42 to 289.48)", "eV": {"r²SCAN": 2.15, "HSE06": 2.23, "PBEsol": 2.04}, "initial-state_part_in_r²SCAN_eV": 2.35, "final-state_part_in_r²SCAN_eV": -0.2}], "in_r²SCAN": {"bader_charge_without_and_with_the_hole_e": [0.39, -0.6], "species'_gain_of_bader_electrons_with_the_hole": 0.07, "correction_for_the_hole's_images_already_included_eV": 2.24}}, {"line": "O 1s", "atom": "O4", "which_is": "O in C12H14O3Y, bonded to 2 O", "atoms_like_it_with_itself": 1, "bond_lengths_ang": {"O": [1.43, 1.44]}, "height_over_the_clean_face's_outermost_heavy_atom_ang": 2.3, "doubt": "Its energy was slow to settle, probably as electrons drifted into a level that the hole pulls down. So every functional's value may include some or all of that transfer, and a measured line may be split, or lie higher. ", "binding_energy_eV": {"r²SCAN": 539.83, "HSE06": 540.06, "PBEsol": 539.86}, "shifts": [{"from": "the substrate's own line", "eV": {"r²SCAN": 1.86, "HSE06": 2.11, "PBEsol": 1.92}, "initial-state_part_in_r²SCAN_eV": 2.66, "final-state_part_in_r²SCAN_eV": -0.8}, {"from": "free O3's O bonded to 2 O", "eV": {"r²SCAN": -7.46, "HSE06": -7.46, "PBEsol": -7.39}, "initial-state_part_in_r²SCAN_eV": -4.94, "final-state_part_in_r²SCAN_eV": -2.52}], "in_r²SCAN": {"bader_charge_without_and_with_the_hole_e": [-0.06, 0.01], "species'_gain_of_bader_electrons_with_the_hole": 0.07, "correction_for_the_hole's_images_already_included_eV": 2.25}}, {"line": "C 1s", "atom": "C5", "which_is": "C in C12H14O3Y, bonded to H, O and 2 C", "atoms_like_it_with_itself": 1, "bond_lengths_ang": {"H": [1.09], "O": [1.47], "C": [1.5, 1.57]}, "height_over_the_clean_face's_outermost_heavy_atom_ang": 1.6, "binding_energy_eV": {"r²SCAN": 291.67, "HSE06": 291.83, "PBEsol": 291.66}, "shifts": [{"from": "free Y(MeCp)3's C bonded to H, 2 C and Y (the mean of 6 such atoms, at 289.45 eV in r²SCAN, which lie from 289.42 to 289.48)", "eV": {"r²SCAN": 2.22, "HSE06": 2.33, "PBEsol": 2.11}, "initial-state_part_in_r²SCAN_eV": 2.41, "final-state_part_in_r²SCAN_eV": -0.19}], "in_r²SCAN": {"bader_charge_without_and_with_the_hole_e": [0.37, -0.61], "species'_gain_of_bader_electrons_with_the_hole": 0.07, "correction_for_the_hole's_images_already_included_eV": 2.25}}, {"line": "C 1s", "atom": "C6", "which_is": "C in C12H14O3Y, bonded to H, 2 C and Y", "atoms_like_it_with_itself": 6, "bond_lengths_ang": {"H": [1.08], "C": [1.41, 1.42], "Y": [2.61]}, "height_over_the_clean_face's_outermost_heavy_atom_ang": 1.9, "binding_energy_eV": {"r²SCAN": 289.13, "HSE06": 289.22, "PBEsol": 289.21}, "shifts": [{"from": "free Y(MeCp)3's C bonded to H, 2 C and Y (the weighted mean of 12 such atoms, at 289.36 eV in r²SCAN, which lie from 289.30 to 289.48)", "eV": {"r²SCAN": -0.23, "HSE06": -0.2, "PBEsol": -0.26}, "initial-state_part_in_r²SCAN_eV": 0.24, "final-state_part_in_r²SCAN_eV": -0.47}], "in_r²SCAN": {"bader_charge_without_and_with_the_hole_e": [-0.23, -1.29], "species'_gain_of_bader_electrons_with_the_hole": 0.08, "range_of_the_like_atoms'_initial-state_shifts_from_this_one_eV": [-0.12, 0.17], "correction_for_the_hole's_images_already_included_eV": 2.28}}, {"line": "C 1s", "atom": "C7", "which_is": "C in C12H14O3Y, bonded to 3 C and Y", "atoms_like_it_with_itself": 1, "bond_lengths_ang": {"C": [1.41, 1.41, 1.5], "Y": [2.69]}, "height_over_the_clean_face's_outermost_heavy_atom_ang": 2.6, "binding_energy_eV": {"r²SCAN": 289.54, "HSE06": 289.64, "PBEsol": 289.64}, "shifts": [{"from": "free Y(MeCp)3's C bonded to 3 C and Y", "eV": {"r²SCAN": -0.19, "HSE06": -0.15, "PBEsol": -0.22}, "initial-state_part_in_r²SCAN_eV": 0.25, "final-state_part_in_r²SCAN_eV": -0.44}], "in_r²SCAN": {"bader_charge_without_and_with_the_hole_e": [-0.12, -1.26], "species'_gain_of_bader_electrons_with_the_hole": 0.08, "correction_for_the_hole's_images_already_included_eV": 2.31}}, {"line": "C 1s", "atom": "C8", "which_is": "C in C12H14O3Y, bonded to 3 C and Y", "atoms_like_it_with_itself": 1, "bond_lengths_ang": {"C": [1.41, 1.41, 1.49], "Y": [2.71]}, "height_over_the_clean_face's_outermost_heavy_atom_ang": 3.3, "binding_energy_eV": {"r²SCAN": 290.36, "HSE06": 290.6, "PBEsol": 290.38}, "shifts": [{"from": "free Y(MeCp)3's C bonded to 3 C and Y", "eV": {"r²SCAN": 0.64, "HSE06": 0.81, "PBEsol": 0.52}, "initial-state_part_in_r²SCAN_eV": 1.09, "final-state_part_in_r²SCAN_eV": -0.45}], "in_r²SCAN": {"bader_charge_without_and_with_the_hole_e": [-0.2, -1.21], "species'_gain_of_bader_electrons_with_the_hole": 0.08, "correction_for_the_hole's_images_already_included_eV": 2.31}}, {"line": "C 1s", "atom": "C9", "which_is": "C in C12H14O3Y, bonded to 3 H and C", "atoms_like_it_with_itself": 2, "bond_lengths_ang": {"H": [1.09, 1.09, 1.09], "C": [1.5]}, "height_over_the_clean_face's_outermost_heavy_atom_ang": 2.2, "binding_energy_eV": {"r²SCAN": 290.1, "HSE06": 290.14, "PBEsol": 290.06}, "shifts": [{"from": "free Y(MeCp)3's C bonded to 3 H and C", "eV": {"r²SCAN": -0.46, "HSE06": -0.44, "PBEsol": -0.5}, "initial-state_part_in_r²SCAN_eV": 0.02, "final-state_part_in_r²SCAN_eV": -0.48}], "in_r²SCAN": {"bader_charge_without_and_with_the_hole_e": [0.03, -1.12], "species'_gain_of_bader_electrons_with_the_hole": 0.05, "range_of_the_like_atoms'_initial-state_shifts_from_this_one_eV": [0.0, 0.34], "correction_for_the_hole's_images_already_included_eV": 2.28}}, {"line": "O 1s", "atom": "O10", "which_is": "surface O bonded to H and Si, and to Y of the species", "atoms_like_it_with_itself": 1, "bond_lengths_ang": {"H": [0.97], "Si": [1.67], "species Y": [2.48]}, "hydrogen_bonds": ["donated to O, 2.17 Å from the H"], "height_over_the_clean_face's_outermost_heavy_atom_ang": 0.0, "binding_energy_eV": {"r²SCAN": 539.09, "HSE06": 539.09, "PBEsol": 538.97}, "shifts": [{"from": "the substrate's own line", "eV": {"r²SCAN": 1.12, "HSE06": 1.14, "PBEsol": 1.03}, "initial-state_part_in_r²SCAN_eV": 1.05, "final-state_part_in_r²SCAN_eV": 0.07}], "in_r²SCAN": {"bader_charge_without_and_with_the_hole_e": [-1.48, null], "correction_for_the_hole's_images_already_included_eV": 2.12}}, {"line": "O 1s", "atom": "O11", "which_is": "surface O bonded to Si, and to Y of the species", "atoms_like_it_with_itself": 1, "bond_lengths_ang": {"Si": [1.59], "species Y": [2.15]}, "height_over_the_clean_face's_outermost_heavy_atom_ang": -0.2, "binding_energy_eV": {"r²SCAN": 535.93, "HSE06": 535.88, "PBEsol": 535.99}, "shifts": [{"from": "the substrate's own line", "eV": {"r²SCAN": -2.04, "HSE06": -2.07, "PBEsol": -1.95}, "initial-state_part_in_r²SCAN_eV": -1.33, "final-state_part_in_r²SCAN_eV": -0.71}], "in_r²SCAN": {"bader_charge_without_and_with_the_hole_e": [-1.55, -0.87], "correction_for_the_hole's_images_already_included_eV": 2.12}}], "agreement_of_the_functionals": {"shifts_whose_sign_they_agree_on": 12, "shifts_whose_sign_they_disagree_on": 0, "other_shifts_within_0.1_eV_of_zero_in_one_or_more": 1, "their_mean_span": "0.14 eV, or 8% of the shifts' mean size"}, "clean_face's_top_atoms'_binding_energies_in_r²SCAN_eV": ["O bonded to H and Si, 0.3 Å deep: 538.52", "O bonded to 2 Si, 1.3 Å deep: 538.13", "O bonded to 2 Si, 1.9 Å deep: 538.04", "O bonded to 2 Si, 2.9 Å deep: 537.98"], "structure": {"about": "In Å, with z along the outward normal. The atoms with lines are numbered, and the rest of the species and the slab's nearest atoms follow.", "cell_ang": [[12.857, 0.0, 0.0], [-2.052, 12.692, 0.0], [0.0, 0.0, 24.0]], "atoms": ["Y1 0.00 0.00 0.00", "O2 -0.03 -4.46 -0.26", "C3 -0.07 -3.01 -0.31", "O4 -0.92 -4.76 0.81", "C5 -1.55 -2.68 0.12", "C6 0.59 2.50 0.45", "C7 1.65 1.83 1.09", "C8 -0.07 -2.02 1.81", "C9 3.10 1.92 0.75", "O10 1.95 0.01 -1.53", "O11 -1.28 -0.02 -1.73", "C 0.78 -2.35 0.74", "C 0.36 -1.87 3.22", "C -1.38 -1.83 1.34", "H 1.81 -2.69 0.87", "H -0.17 -1.07 3.74", "H 0.12 -2.81 3.73", "H 1.44 -1.71 3.31", "H -2.22 -1.61 1.99", "H -2.20 -2.33 -0.68", "H 0.15 -2.79 -1.35", "C 1.09 1.11 2.18", "C -0.62 2.23 1.15", "C -0.30 1.37 2.22", "H 1.65 0.52 2.88", "H 3.62 2.56 1.47", "H 3.25 2.35 -0.24", "H 3.60 0.95 0.77", "H 0.68 3.15 -0.41", "H -1.59 2.64 0.92", "H -1.00 0.99 2.95", "O -2.10 -4.02 0.42", "H 2.29 -0.90 -1.56", "Si -1.56 -0.61 -3.18", "Si 2.24 0.87 -2.93", "H -2.86 -5.50 -0.66", "O -0.69 -1.97 -3.44", "H -1.90 2.50 -1.47", "O 2.52 -3.03 -1.90", "O -1.64 3.43 -1.45", "O 0.68 -4.15 -3.51", "O 2.46 -0.23 -4.08", "O 0.93 1.75 -3.22", "O 3.52 1.85 -2.81", "O -1.11 0.45 -4.34", "Si -0.80 -3.54 -3.78", "O -3.09 -1.07 -3.48", "O -1.86 -4.29 -2.82", "O -3.25 -6.02 -1.38", "H 3.43 -3.13 -1.56", "Si 2.24 -3.81 -3.32", "O -0.18 5.18 -2.77", "Si -0.24 1.80 -4.35", "Si -1.43 4.17 -2.87", "O 4.66 -1.38 -3.27", "Si 3.52 -1.40 -4.41"]}, "run_times": ["the ground state of a slab in VASP, in PBEsol and then r²SCAN and then HSE06, with its answer to a field (141 atoms): 1,885 s on 16 vCPUs (Intel Xeon).", "a core hole of a slab in VASP, in PBEsol and then r²SCAN and then HSE06, 11 runs (141 atoms): 907 to 1,319 s each on 16 vCPUs (AMD EPYC, Intel Xeon)."]}